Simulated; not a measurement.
{"formula": "Ag3RuCl7", "space_group": "Cm", "property": "magnetic ground state among collinear orders", "method": {"name": "r²SCAN+rVV10", "program": "dft", "known_error": "On oxides and halides that come out as metals without a U in our tests, it told rightly whether a magnet has a net moment or is an antiferromagnet in 25 of 44, and gave moments to 32 of 38 that have no magnetic order. Its competing phases and elements may have used any of our builds. Put on one zero, their energies agreed within 0.13 meV per atom in nine of ten, but about one magnetic run in fifty ended in another state."}, "notes": ["The moments are spins alone, and a site's is that within a sphere whose radius is about 0.4 of its atom's shortest bond. That holds only a third to three quarters of a 4d or 5d ion's spin.", "A label such as Ag2 counts that element's sites, in the structure's order.", "Without a U, r²SCAN+rVV10 can turn an insulating oxide or halide with moments into a metal.", "r²SCAN+rVV10 can give a metal moments that are too large, or that the real one lacks, and can choose the wrong order."], "caution": "Some of these results are doubtful; see the notes after them.", "values": {"magnetic_order": "ferromagnetic", "kind_of_order_is_decided_in_this_method": false, "net_moment_μB_per_formula_unit": 2.0, "magnetisation_T": 0.095, "site_moments_μB": {"Ag2": 0.05, "Ru": 1.18, "Cl1": 0.06, "Cl2": 0.03, "Cl4": 0.07, "Cl5": 0.06}, "spin_polarisation_at_fermi_level_percent": -99, "whole_band_gap_of_the_insulating_spin_eV": 1.72, "list_of_orders": [{"order": "parallel spins", "energy_meV_per_magnetic_atom": 0}, {"order": "spins opposed in none of the Ru–Ru pairs at 6.34 Å and half at 6.37 Å", "energy_meV_per_magnetic_atom": 1.7}, {"order": "spins opposed in all of the Ru–Ru pairs at 6.34 Å and none at 6.37 Å", "energy_meV_per_magnetic_atom": 2.7}, {"order": "spins opposed in none of the Ru–Ru pairs at 6.34 Å and all at 6.37 Å", "energy_meV_per_magnetic_atom": 8.3}]}, "structure": {"cell": {"a": 8.307, "b": 9.664, "c": 6.337, "beta": 104.91}, "sites": [["Ag", "2a", 0, 0, 0], ["Ag", "4b", 0.0424, 0.2606, 0.47], ["Ru", "2a", 0.5135, 0, 0.945], ["Cl", "2a", 0.0078, 0, 0.4168], ["Cl", "2a", 0.3209, 0, 0.155], ["Cl", "2a", 0.7136, 0, 0.7328], ["Cl", "4b", 0.1646, 0.3251, 0.1568], ["Cl", "4b", 0.3631, 0.1729, 0.7217]], "relaxed_in": "r²SCAN+rVV10", "starting_structure": "a calculated one from the Alexandria database"}, "ground_state": {"method": "r²SCAN+rVV10", "program": "dft", "energy_above_hull_meV_per_atom": 50}, "notes_on_the_results": {"notes": ["By their coarse meshes of k-points, the list's energies can be several meV off.", "The polarisation is averaged over about 0.1 eV, and is negative since it favours the minority spin.", "The magnetic order is undecided, since the lowest states are too close to rank with confidence. One of them has opposed spins and no net moment, and the values are for another.", "This is the lowest state found from 13 collinear starts. The list's distances and energies, per Ru, are from rougher runs with fewer k-points, on the structure relaxed from parallel spins. With the full k-points, and relaxed only where that promised a gain, the best other state lies 2.0 meV per Ru higher. The list leaves out further states, from +9.7 up.", "It is a half-metal, with its gap in the majority spin.", "The ground state leaves out spin–orbit coupling, which is strong on Ru, and can change or remove the moments, and with them the order and any gap."]}}